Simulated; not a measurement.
{"formula": "Bi2OS2", "space_group": "P4/nmm", "property": "surface energy and band edges", "of": {"face": "(1 0 0)", "termination": "Bi2OS2, with Bi2OS2 at 1.97 Å beneath it as cut"}, "method": {"name": "r²SCAN+rVV10 on a slab, with HSE06 for the band edges that are marked so", "program": "dft", "known_error": "In our tests on ten faces, ionisation energies were on average 0.4 eV off in HSE06 and 0.8 in r²SCAN, and up to 1.1 and 1.7 too low (MgO), and seven faces' affinities 0.3 and 0.4 eV off on average, and up to 0.9 and 1.2; the surface energy is untested."}, "notes": ["The band edges are the crystal's own, and leave out the face's states in the gap.", "Layers, chains or molecules can stay where the learned potential left them, with forces under the limit, so the outer atoms' moves are unsure.", "The slab is bare and stoichiometric. A learned potential (PET-OMat) chose its cut and starting positions, from which r²SCAN+rVV10 relaxed it, with its middle held. A reconstruction may have been missed.", "The remaining notes are on the crystal's structure and ground state.", "The ground state's two gaps alone don't show whether spin–orbit coupling has inverted the bands.", "Without spin–orbit coupling, the gap in r²SCAN+rVV10 of a compound of Pb, Bi or Po can be far wider than the real one, as it is in PbTe and Bi₂Te₃.", "With spin–orbit coupling a gap in r²SCAN+rVV10 is usually too narrow, unless the bands are inverted, so it needn't be nearer the real one than the gap without."], "caution": "Some of these results are doubtful; see the notes after them.", "structure": {"origin_choice": 2, "cell": {"a": 3.948, "c": 13.913}, "sites": [["Bi", "2c", 0.25, 0.25, 0.0898], ["Bi", "2c", 0.25, 0.25, 0.6331], ["O", "2a", 0.75, 0.25, 0], ["S", "2c", 0.25, 0.25, 0.3924], ["S", "2c", 0.25, 0.25, 0.8129]], "relaxed_in": "r²SCAN+rVV10", "starting_structure": "a calculated one from the Materials Project", "slab": {"atoms": 50, "thickness_A": 19.7, "surface_cell": {"a": 3.95, "b": 13.91, "gamma": 90.0}}}, "values": {"surface_energy_J_per_m2": 0.68, "ionisation_energy_eV": 5.16, "electron_affinity_eV": 4.08, "ionisation_energy_hse06_eV": 5.27, "electron_affinity_hse06_eV": 3.99, "gap_at_face_eV": 0.75, "empty_surface_states_below_conduction_bottom_eV": 0.33, "tensile_surface_stress_averaged_over_directions_N_per_m": 0.4, "outer_atoms_move_out_from_slab_middle_A": {"Bi": {"least": -0.34, "greatest": -0.04}, "O": -0.19, "S": -0.01}}, "ground_state": {"method": "r²SCAN+rVV10", "program": "dft", "energy_above_hull_meV_per_atom": 0, "magnetic_order": "none"}, "notes_on_the_results": {"notes": ["The surface energy isn't converged with thickness: a thinner slab gives 0.58 J/m².", "The surface stress isn't converged with thickness: a thinner slab gives 0.6 N/m.", "The cut breaks 7.3 Bi–S (2.81 Å) and 3.6 Bi–O (2.34 Å) bonds per nm², besides 7.3 Bi–S (3.10 Å) contacts, for the two new faces together.", "The values leave out spin–orbit coupling, which takes the crystal's gap from 1.08 to 0.49 eV, and can move both band edges. If it inverts the bands, the real face may have states that cross the gap."]}, "run_times": {"this_property": ["The learned potential PET-OMat, first guess at the structure, which DFT may not use (10 atoms): 10 s on 4 vCPUs (Intel Xeon).", "The learned potential PET-OMat, screening and relaxations of candidate slabs, 3 runs (at most 128 atoms): from 21 s (1 face) to 3.0 min (14 faces) on 16 vCPUs (Intel Xeon), summing to 4.2 min.", "r²SCAN+rVV10 relaxation in a fixed cell (10 atoms, 25 k-points, cell with vacuum, 6 steps): 2.5 min on 4 vCPUs (Intel Xeon).", "r²SCAN+rVV10 relaxation in a fixed cell, 5 runs (cell with vacuum): from 11 s (20 atoms, 25 k-points, 2 steps) to 7.3 min (30 atoms, 10 k-points, 12 steps) on 16 vCPUs, summing to 18 min.", "r²SCAN+rVV10 single point, 7 runs: from 17 s (10 atoms, 216 k-points) to 45 s (10 atoms, 84 k-points) on 4 vCPUs, summing to 3.2 min.", "r²SCAN+rVV10 single point, 6 runs (cell with vacuum): from 27 s (30 atoms, 10 k-points) to 2.1 min (50 atoms, 16 k-points) on 16 vCPUs, summing to 7.4 min.", "r²SCAN+rVV10 single point with band energies, 3 runs (cell with vacuum): from 24 s (20 atoms, 36 k-points, bands at 23 k-points) to 3.4 min (50 atoms, 24 k-points, bands at 21 k-points) on 16 vCPUs (AMD EPYC), summing to 5.2 min.", "r²SCAN+rVV10 single point with band energies, 2 runs (10 atoms, bands at 1 k-point): 27 s (98 k-points) and 31 s (36 k-points) on 4 vCPUs (Intel Xeon).", "HSE06 single point with band energies (10 atoms, 98 k-points, bands at 2 k-points): 62 s on 16 vCPUs (Intel Xeon).", "HSE06 single point, 3 runs (cell with vacuum): from 31 s (10 atoms, 16 k-points) to 9.7 min (30 atoms, 10 k-points) on 16 vCPUs (AMD EPYC), summing to 15 min.", "Together these used 14 vCPU-hours.", "These runs were for 3 cuts of its faces together."]}}